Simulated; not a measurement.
{"series": "A molecule breaks one of a surface atom's bonds (the etchant: H₂O; the proton's relay: H₂O; the surface: Si₀.₅Ge₀.₅(100), with OH on each dimer's Si and H on its Ge, on alternate sides of the row; the site: 4; the atom's end groups: (OH); the atom's bonds to the solid: 3; the kind of bond: one to the solid)", "what_changes": "the bond", "about": "These values are gathered from the members' own records, and the series may have further members that aren't given here. A pair of members is compared in the methods that have both. The methods disagree on it if two put it in opposite orders, each by more than any stated margin, and it's otherwise too close to tell if one is within that margin. Signs are counted likewise. A percentage is null where the mean size is within the margin. Agreement between methods doesn't show that they're right.", "quantities": [{"quantity": "the barrier from the lowest earlier minimum on the surface to the saddle, in eV", "methods_and_checks": ["Plane-wave PAW DFT on slabs in VASP 6.6.1, with no zero-point terms. A learned potential proposed the structures, r²SCAN+rVV10 converged them, and any other method is a single point on those. Where 17 saddles from the same search were set against experiments, mostly for small molecules on silicon and metals, r²SCAN+rVV10's energy from the gas was off by 0.38 eV on average (70% of their mean size), and too low in 16. Against seven measured activation energies of eliminations from silanes, halodisilanes and germanes in the gas, r²SCAN+rVV10 with zero-point terms was off by 0.18 eV on average (8%), and missed our mark on the changes between like reactions (0.28 eV off, or about 100% of their mean size). On those molecules ωB97M-V (7%) and CCSD(T) (5%) met our marks. The highest step of one atom's removal didn't predict the measured activation energies of eight whole etches of Si and SiO₂, and missed our mark. Three of those, all by halogens or their atoms, had a stage for which no path to a stable product was found, and the other five were off by 0.8 eV on average (about 80%). These checks, and any counts of repeated searches, are from calculations in our DFT code, another code. The quickest 26 of 28 steps that were searched afresh in both codes had the same sort of outcome, though in one a search found only a part of the path. Their r²SCAN+rVV10 barriers and other energies differed by a mean 0.018 eV (under 2%), and by at most 0.05 eV but for two reaction energies (0.13 and 0.28 eV), whose searches probably found different products. The other 2 weren't compared. RPBE has no dispersion term, so can put a state that dispersion binds, as it does a large adsorbed molecule, far too high. The methods' agreement is therefore also counted without it. A value “on a cluster” is a hybrid's on the slab, corrected to the named method on a cluster that is cut from it, and so isn't independent of that hybrid's."], "members": [{"member": "to *Ge (a back bond)", "note": "Its own record lists a doubt.", "r²SCAN+rVV10": 1.58, "HSE06-D3(BJ)": 1.76, "rev-vdW-DF2": 1.51, "RPBE": 1.84, "ωB97M-V on a cluster": 1.75}, {"member": "to *GeH (a dimer bond)", "note": "Its own record lists a doubt.", "r²SCAN+rVV10": 1.07, "HSE06-D3(BJ)": 1.16, "rev-vdW-DF2": 1.04, "RPBE": 1.39, "ωB97M-V on a cluster": 1.13}], "agreement": {"margin": 0.03, "all methods but RPBE and ωB97M-V on a cluster": {"on_each_member's_sign": {"agree": 2, "disagree": 0}, "on_each_pair's_order": {"agree": 1, "disagree": 0}}, "all methods": {"on_each_member's_sign": {"agree": 2, "disagree": 0}, "on_each_pair's_order": {"agree": 1, "disagree": 0}}, "HSE06-D3(BJ) against r²SCAN+rVV10": {"on_each_member's_sign": {"agree": 2, "disagree": 0}, "on_each_pair's_order": {"agree": 1, "disagree": 0}, "mean_difference": 0.135, "mean_absolute_difference_as_percent_of_the_mean_size": 10.2, "mean_absolute_difference_in_changes_between_members_as_percent_of_their_mean_size": 17.6}, "rev-vdW-DF2 against r²SCAN+rVV10": {"on_each_member's_sign": {"agree": 2, "disagree": 0}, "on_each_pair's_order": {"agree": 1, "disagree": 0}, "mean_difference": -0.05, "mean_absolute_difference_as_percent_of_the_mean_size": 3.8, "mean_absolute_difference_in_changes_between_members_as_percent_of_their_mean_size": 7.8}, "RPBE against r²SCAN+rVV10": {"on_each_member's_sign": {"agree": 2, "disagree": 0}, "on_each_pair's_order": {"agree": 1, "disagree": 0}, "mean_difference": 0.29, "mean_absolute_difference_as_percent_of_the_mean_size": 21.9, "mean_absolute_difference_in_changes_between_members_as_percent_of_their_mean_size": 11.8}, "ωB97M-V on a cluster against r²SCAN+rVV10": {"on_each_member's_sign": {"agree": 2, "disagree": 0}, "on_each_pair's_order": {"agree": 1, "disagree": 0}, "mean_difference": 0.115, "mean_absolute_difference_as_percent_of_the_mean_size": 8.7, "mean_absolute_difference_in_changes_between_members_as_percent_of_their_mean_size": 21.6}}}, {"quantity": "the largest rise on the whole way from the reactants to the products, any desorption included, in eV", "methods_and_checks": ["Plane-wave PAW DFT on slabs in VASP 6.6.1, with no zero-point terms. A learned potential proposed the structures, r²SCAN+rVV10 converged them, and any other method is a single point on those. Where 17 saddles from the same search were set against experiments, mostly for small molecules on silicon and metals, r²SCAN+rVV10's energy from the gas was off by 0.38 eV on average (70% of their mean size), and too low in 16. Against seven measured activation energies of eliminations from silanes, halodisilanes and germanes in the gas, r²SCAN+rVV10 with zero-point terms was off by 0.18 eV on average (8%), and missed our mark on the changes between like reactions (0.28 eV off, or about 100% of their mean size). On those molecules ωB97M-V (7%) and CCSD(T) (5%) met our marks. The highest step of one atom's removal didn't predict the measured activation energies of eight whole etches of Si and SiO₂, and missed our mark. Three of those, all by halogens or their atoms, had a stage for which no path to a stable product was found, and the other five were off by 0.8 eV on average (about 80%). These checks, and any counts of repeated searches, are from calculations in our DFT code, another code. The quickest 26 of 28 steps that were searched afresh in both codes had the same sort of outcome, though in one a search found only a part of the path. Their r²SCAN+rVV10 barriers and other energies differed by a mean 0.018 eV (under 2%), and by at most 0.05 eV but for two reaction energies (0.13 and 0.28 eV), whose searches probably found different products. The other 2 weren't compared. RPBE has no dispersion term, so can put a state that dispersion binds, as it does a large adsorbed molecule, far too high. The methods' agreement is therefore also counted without it. A value “on a cluster” is a hybrid's on the slab, corrected to the named method on a cluster that is cut from it, and so isn't independent of that hybrid's."], "members": [{"member": "to *Ge (a back bond)", "note": "Its own record lists a doubt.", "r²SCAN+rVV10": 1.58, "HSE06-D3(BJ)": 1.76, "rev-vdW-DF2": 1.51, "RPBE": 1.84, "ωB97M-V on a cluster": 1.75}, {"member": "to *GeH (a dimer bond)", "note": "Its own record lists a doubt.", "r²SCAN+rVV10": 1.07, "HSE06-D3(BJ)": 1.16, "rev-vdW-DF2": 1.04, "RPBE": 1.39, "ωB97M-V on a cluster": 1.13}], "agreement": {"margin": 0.03, "all methods but RPBE and ωB97M-V on a cluster": {"on_each_member's_sign": {"agree": 2, "disagree": 0}, "on_each_pair's_order": {"agree": 1, "disagree": 0}}, "all methods": {"on_each_member's_sign": {"agree": 2, "disagree": 0}, "on_each_pair's_order": {"agree": 1, "disagree": 0}}, "HSE06-D3(BJ) against r²SCAN+rVV10": {"on_each_member's_sign": {"agree": 2, "disagree": 0}, "on_each_pair's_order": {"agree": 1, "disagree": 0}, "mean_difference": 0.135, "mean_absolute_difference_as_percent_of_the_mean_size": 10.2, "mean_absolute_difference_in_changes_between_members_as_percent_of_their_mean_size": 17.6}, "rev-vdW-DF2 against r²SCAN+rVV10": {"on_each_member's_sign": {"agree": 2, "disagree": 0}, "on_each_pair's_order": {"agree": 1, "disagree": 0}, "mean_difference": -0.05, "mean_absolute_difference_as_percent_of_the_mean_size": 3.8, "mean_absolute_difference_in_changes_between_members_as_percent_of_their_mean_size": 7.8}, "RPBE against r²SCAN+rVV10": {"on_each_member's_sign": {"agree": 2, "disagree": 0}, "on_each_pair's_order": {"agree": 1, "disagree": 0}, "mean_difference": 0.29, "mean_absolute_difference_as_percent_of_the_mean_size": 21.9, "mean_absolute_difference_in_changes_between_members_as_percent_of_their_mean_size": 11.8}, "ωB97M-V on a cluster against r²SCAN+rVV10": {"on_each_member's_sign": {"agree": 2, "disagree": 0}, "on_each_pair's_order": {"agree": 1, "disagree": 0}, "mean_difference": 0.115, "mean_absolute_difference_as_percent_of_the_mean_size": 8.7, "mean_absolute_difference_in_changes_between_members_as_percent_of_their_mean_size": 21.6}}}, {"quantity": "the saddle's energy from the gas, in eV", "methods_and_checks": ["Plane-wave PAW DFT on slabs in VASP 6.6.1, with no zero-point terms. A learned potential proposed the structures, r²SCAN+rVV10 converged them, and any other method is a single point on those. Where 17 saddles from the same search were set against experiments, mostly for small molecules on silicon and metals, r²SCAN+rVV10's energy from the gas was off by 0.38 eV on average (70% of their mean size), and too low in 16. Against seven measured activation energies of eliminations from silanes, halodisilanes and germanes in the gas, r²SCAN+rVV10 with zero-point terms was off by 0.18 eV on average (8%), and missed our mark on the changes between like reactions (0.28 eV off, or about 100% of their mean size). On those molecules ωB97M-V (7%) and CCSD(T) (5%) met our marks. The highest step of one atom's removal didn't predict the measured activation energies of eight whole etches of Si and SiO₂, and missed our mark. Three of those, all by halogens or their atoms, had a stage for which no path to a stable product was found, and the other five were off by 0.8 eV on average (about 80%). These checks, and any counts of repeated searches, are from calculations in our DFT code, another code. The quickest 26 of 28 steps that were searched afresh in both codes had the same sort of outcome, though in one a search found only a part of the path. Their r²SCAN+rVV10 barriers and other energies differed by a mean 0.018 eV (under 2%), and by at most 0.05 eV but for two reaction energies (0.13 and 0.28 eV), whose searches probably found different products. The other 2 weren't compared. RPBE has no dispersion term, so can put a state that dispersion binds, as it does a large adsorbed molecule, far too high. The methods' agreement is therefore also counted without it. A value “on a cluster” is a hybrid's on the slab, corrected to the named method on a cluster that is cut from it, and so isn't independent of that hybrid's."], "members": [{"member": "to *Ge (a back bond)", "note": "Its own record lists a doubt.", "r²SCAN+rVV10": 0.22, "HSE06-D3(BJ)": 0.5, "rev-vdW-DF2": 0.24, "RPBE": 1.27, "ωB97M-V on a cluster": 0.52}, {"member": "to *GeH (a dimer bond)", "note": "Its own record lists a doubt.", "r²SCAN+rVV10": -0.28, "HSE06-D3(BJ)": -0.1, "rev-vdW-DF2": -0.24, "RPBE": 0.83, "ωB97M-V on a cluster": -0.1}], "agreement": {"margin": 0.03, "all methods but RPBE and ωB97M-V on a cluster": {"on_each_member's_sign": {"agree": 2, "disagree": 0}, "on_each_pair's_order": {"agree": 1, "disagree": 0}}, "all methods": {"on_each_member's_sign": {"agree": 1, "disagree": 1}, "on_each_pair's_order": {"agree": 1, "disagree": 0}}, "HSE06-D3(BJ) against r²SCAN+rVV10": {"on_each_member's_sign": {"agree": 2, "disagree": 0}, "on_each_pair's_order": {"agree": 1, "disagree": 0}, "mean_difference": 0.23, "mean_absolute_difference_as_percent_of_the_mean_size": 92.0, "mean_absolute_difference_in_changes_between_members_as_percent_of_their_mean_size": 20.0}, "rev-vdW-DF2 against r²SCAN+rVV10": {"on_each_member's_sign": {"agree": 2, "disagree": 0}, "on_each_pair's_order": {"agree": 1, "disagree": 0}, "mean_difference": 0.03, "mean_absolute_difference_as_percent_of_the_mean_size": 12.0, "mean_absolute_difference_in_changes_between_members_as_percent_of_their_mean_size": 4.0}, "RPBE against r²SCAN+rVV10": {"on_each_member's_sign": {"agree": 1, "disagree": 1}, "on_each_pair's_order": {"agree": 1, "disagree": 0}, "mean_difference": 1.08, "mean_absolute_difference_as_percent_of_the_mean_size": 432.0, "mean_absolute_difference_in_changes_between_members_as_percent_of_their_mean_size": 12.0}, "ωB97M-V on a cluster against r²SCAN+rVV10": {"on_each_member's_sign": {"agree": 2, "disagree": 0}, "on_each_pair's_order": {"agree": 1, "disagree": 0}, "mean_difference": 0.24, "mean_absolute_difference_as_percent_of_the_mean_size": 96.0, "mean_absolute_difference_in_changes_between_members_as_percent_of_their_mean_size": 24.0}}}, {"quantity": "the adsorption energy, in eV", "methods_and_checks": ["Plane-wave PAW DFT on slabs in VASP 6.6.1, with no zero-point terms. A learned potential proposed the structures, r²SCAN+rVV10 converged them, and any other method is a single point on those. Where 17 saddles from the same search were set against experiments, mostly for small molecules on silicon and metals, r²SCAN+rVV10's energy from the gas was off by 0.38 eV on average (70% of their mean size), and too low in 16. Against seven measured activation energies of eliminations from silanes, halodisilanes and germanes in the gas, r²SCAN+rVV10 with zero-point terms was off by 0.18 eV on average (8%), and missed our mark on the changes between like reactions (0.28 eV off, or about 100% of their mean size). On those molecules ωB97M-V (7%) and CCSD(T) (5%) met our marks. The highest step of one atom's removal didn't predict the measured activation energies of eight whole etches of Si and SiO₂, and missed our mark. Three of those, all by halogens or their atoms, had a stage for which no path to a stable product was found, and the other five were off by 0.8 eV on average (about 80%). These checks, and any counts of repeated searches, are from calculations in our DFT code, another code. The quickest 26 of 28 steps that were searched afresh in both codes had the same sort of outcome, though in one a search found only a part of the path. Their r²SCAN+rVV10 barriers and other energies differed by a mean 0.018 eV (under 2%), and by at most 0.05 eV but for two reaction energies (0.13 and 0.28 eV), whose searches probably found different products. The other 2 weren't compared. RPBE has no dispersion term, so can put a state that dispersion binds, as it does a large adsorbed molecule, far too high. The methods' agreement is therefore also counted without it. A value “on a cluster” is a hybrid's on the slab, corrected to the named method on a cluster that is cut from it, and so isn't independent of that hybrid's."], "members": [{"member": "to *Ge (a back bond)", "note": "Its own record lists a doubt.", "r²SCAN+rVV10": -1.35, "HSE06-D3(BJ)": -1.26, "rev-vdW-DF2": -1.28, "RPBE": -0.57, "ωB97M-V on a cluster": -1.23}, {"member": "to *GeH (a dimer bond)", "note": "Its own record lists a doubt.", "r²SCAN+rVV10": -1.35, "HSE06-D3(BJ)": -1.26, "rev-vdW-DF2": -1.28, "RPBE": -0.56, "ωB97M-V on a cluster": -1.23}], "agreement": {"margin": 0.03, "all methods but RPBE and ωB97M-V on a cluster": {"on_each_member's_sign": {"agree": 2, "disagree": 0}, "on_each_pair's_order": {"agree": 0, "disagree": 0, "too_close_to_tell": 1}}, "all methods": {"on_each_member's_sign": {"agree": 2, "disagree": 0}, "on_each_pair's_order": {"agree": 0, "disagree": 0, "too_close_to_tell": 1}}, "HSE06-D3(BJ) against r²SCAN+rVV10": {"on_each_member's_sign": {"agree": 2, "disagree": 0}, "on_each_pair's_order": {"agree": 0, "disagree": 0, "too_close_to_tell": 1}, "mean_difference": 0.09, "mean_absolute_difference_as_percent_of_the_mean_size": 6.7, "mean_absolute_difference_in_changes_between_members_as_percent_of_their_mean_size": null}, "rev-vdW-DF2 against r²SCAN+rVV10": {"on_each_member's_sign": {"agree": 2, "disagree": 0}, "on_each_pair's_order": {"agree": 0, "disagree": 0, "too_close_to_tell": 1}, "mean_difference": 0.07, "mean_absolute_difference_as_percent_of_the_mean_size": 5.2, "mean_absolute_difference_in_changes_between_members_as_percent_of_their_mean_size": null}, "RPBE against r²SCAN+rVV10": {"on_each_member's_sign": {"agree": 2, "disagree": 0}, "on_each_pair's_order": {"agree": 0, "disagree": 0, "too_close_to_tell": 1}, "mean_difference": 0.785, "mean_absolute_difference_as_percent_of_the_mean_size": 58.1, "mean_absolute_difference_in_changes_between_members_as_percent_of_their_mean_size": null}, "ωB97M-V on a cluster against r²SCAN+rVV10": {"on_each_member's_sign": {"agree": 2, "disagree": 0}, "on_each_pair's_order": {"agree": 0, "disagree": 0, "too_close_to_tell": 1}, "mean_difference": 0.12, "mean_absolute_difference_as_percent_of_the_mean_size": 8.9, "mean_absolute_difference_in_changes_between_members_as_percent_of_their_mean_size": null}}}, {"quantity": "the reaction energy, in eV", "methods_and_checks": ["Plane-wave PAW DFT on slabs in VASP 6.6.1, with no zero-point terms. A learned potential proposed the structures, r²SCAN+rVV10 converged them, and any other method is a single point on those. Where 17 saddles from the same search were set against experiments, mostly for small molecules on silicon and metals, r²SCAN+rVV10's energy from the gas was off by 0.38 eV on average (70% of their mean size), and too low in 16. Against seven measured activation energies of eliminations from silanes, halodisilanes and germanes in the gas, r²SCAN+rVV10 with zero-point terms was off by 0.18 eV on average (8%), and missed our mark on the changes between like reactions (0.28 eV off, or about 100% of their mean size). On those molecules ωB97M-V (7%) and CCSD(T) (5%) met our marks. The highest step of one atom's removal didn't predict the measured activation energies of eight whole etches of Si and SiO₂, and missed our mark. Three of those, all by halogens or their atoms, had a stage for which no path to a stable product was found, and the other five were off by 0.8 eV on average (about 80%). These checks, and any counts of repeated searches, are from calculations in our DFT code, another code. The quickest 26 of 28 steps that were searched afresh in both codes had the same sort of outcome, though in one a search found only a part of the path. Their r²SCAN+rVV10 barriers and other energies differed by a mean 0.018 eV (under 2%), and by at most 0.05 eV but for two reaction energies (0.13 and 0.28 eV), whose searches probably found different products. The other 2 weren't compared. RPBE has no dispersion term, so can put a state that dispersion binds, as it does a large adsorbed molecule, far too high. The methods' agreement is therefore also counted without it. A value “on a cluster” is a hybrid's on the slab, corrected to the named method on a cluster that is cut from it, and so isn't independent of that hybrid's."], "members": [{"member": "to *Ge (a back bond)", "note": "Its own record lists a doubt. It's to the lowest product found. The path's own is -0.44 eV in r²SCAN+rVV10.", "r²SCAN+rVV10": -0.55, "HSE06-D3(BJ)": -0.35, "rev-vdW-DF2": -0.43, "RPBE": 0.05}, {"member": "to *GeH (a dimer bond)", "note": "Its own record lists a doubt. It's to the lowest product found. The path's own is -1.01 eV in r²SCAN+rVV10.", "r²SCAN+rVV10": -1.07, "HSE06-D3(BJ)": -0.92, "rev-vdW-DF2": -0.91, "RPBE": -0.35}], "agreement": {"margin": 0.03, "all methods but RPBE": {"on_each_member's_sign": {"agree": 2, "disagree": 0}, "on_each_pair's_order": {"agree": 1, "disagree": 0}}, "all methods": {"on_each_member's_sign": {"agree": 1, "disagree": 1}, "on_each_pair's_order": {"agree": 1, "disagree": 0}}, "HSE06-D3(BJ) against r²SCAN+rVV10": {"on_each_member's_sign": {"agree": 2, "disagree": 0}, "on_each_pair's_order": {"agree": 1, "disagree": 0}, "mean_difference": 0.175, "mean_absolute_difference_as_percent_of_the_mean_size": 21.6, "mean_absolute_difference_in_changes_between_members_as_percent_of_their_mean_size": 9.6}, "rev-vdW-DF2 against r²SCAN+rVV10": {"on_each_member's_sign": {"agree": 2, "disagree": 0}, "on_each_pair's_order": {"agree": 1, "disagree": 0}, "mean_difference": 0.14, "mean_absolute_difference_as_percent_of_the_mean_size": 17.3, "mean_absolute_difference_in_changes_between_members_as_percent_of_their_mean_size": 7.7}, "RPBE against r²SCAN+rVV10": {"on_each_member's_sign": {"agree": 1, "disagree": 1}, "on_each_pair's_order": {"agree": 1, "disagree": 0}, "mean_difference": 0.66, "mean_absolute_difference_as_percent_of_the_mean_size": 81.5, "mean_absolute_difference_in_changes_between_members_as_percent_of_their_mean_size": 23.1}}}]}